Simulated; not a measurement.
{"formula": "BaSr3Co4O12", "space_group": "P1", "property": "lattice thermal conductivity", "of": {"temperature_K": 300}, "method": {"name": "the phonons' Boltzmann equation with three-phonon, four-phonon and isotope scattering but none by spins, and wave-like tunnelling between branches, on forces from r²SCAN+U", "program": "The DFT code, phono3py 4.13 and FourPhonon 1.3, with our own scripts for the force constants", "known_error": "Our test against measurement left out runs that failed such a check."}, "notes": ["Ba and Sr are ordered here on sites with like surroundings, over which a real sample may mix them at random. The conductivity is the ordered model's. Scattering by disorder is left out, so the disordered alloy's may be several times lower, above all where it mixes unlike masses.", "The forces are those of the ferrimagnetic state that was calculated, at 0 K. Heat that the spins carry is left out, and so is their scattering of phonons. That scattering would lower the lattice's part, above all where the spins are disordered. In our test at 300 K, MnF₂, MnO and MnTe, and NiO and Fe₂O₃ with a U, came out at 0.7 to 1.4 times their measured conductivities, but Cr₂O₃ at 3.4 times.", "An element's sites are numbered in the order in which the structure lists them.", "Wavevectors q are in the reciprocal axes of the conventional cell.", "The remaining notes are on the crystal's structure and ground state.", "In our tests on oxides, the gap in r²SCAN with a U missed measured ones by 0.5 eV on average, and was about as often too wide as too narrow.", "r²SCAN+U can choose the wrong magnetic order, or give one to a crystal that really has none.", "With a U, an order of the d orbitals can distort a crystal far more than it really does."], "caution": "Some of these results are doubtful; see the notes after them.", "structure": {"cell": {"a": 4.857, "b": 5.493, "c": 9.394, "alpha": 90.08, "beta": 90.68, "gamma": 90.03}, "sites": [["Ba", "1a", 0, 0, 0], ["Sr", "1a", 0.012, 0.5001, 0.5017], ["Sr", "1a", 0.5037, 0.4985, 0.1692], ["Sr", "1a", 0.5166, 0.9992, 0.6674], ["Co", "1a", 0.1762, 0.4996, 0.8305], ["Co", "1a", 0.3529, 0.9995, 0.3407], ["Co", "1a", 0.6762, 0.4997, 0.8301], ["Co", "1a", 0.8533, 0.9998, 0.3405], ["O", "1a", 0.095, 0.2271, 0.2662], ["O", "1a", 0.1063, 0.772, 0.2662], ["O", "1a", 0.119, 0, 0.4923], ["O", "1a", 0.4082, 0.4998, 0.6797], ["O", "1a", 0.4323, 0.7233, 0.9081], ["O", "1a", 0.4355, 0.2757, 0.9077], ["O", "1a", 0.5893, 0.0002, 0.1886], ["O", "1a", 0.6078, 0.2251, 0.4153], ["O", "1a", 0.6177, 0.7742, 0.415], ["O", "1a", 0.9141, 0.7223, 0.7521], ["O", "1a", 0.9174, 0.277, 0.7519], ["O", "1a", 0.9365, 0.4999, 0.9828]], "relaxed_in": "r²SCAN+U (U = 2.3 eV on Co)", "starting_structure": "a calculated one from the Materials Project"}, "values": {"conductivity_W_per_m_K": null}, "ground_state": {"method": "r²SCAN+U", "program": "dft", "energy_above_hull_meV_per_atom": 8, "magnetic_order": "ferrimagnetic"}, "notes_on_the_results": {"notes": ["Those differ slightly, which adds to the error of any difference between the runs, and can by itself fail a check.", "The conductivity isn't settled, since the fitted force constants miss the cubic forces by 28.7%, where the limit is 25%. That is a failure of the fit, which in a magnet or a metal can come of the electrons changing their state as the atoms move.", "The solution itself came to 5.65 W/(m K), as a mean over directions. That and the figures below may be far off, and count as no values. The force constants were fitted to the forces in 296 randomly displaced supercells, with Born charges found by perturbation theory with PBEsol+U, on the crystal as relaxed in that, with a U of 3.32 eV on Co.", "By direction, the solution came to 12.5 W/(m K) along a, 2.17 along b and 2.29 along c.", "The heat capacity is 2.56 MJ/(m³ K). In displacements as large as classical thermal motion's, the cubic forces are 16% of the harmonic ones. The strongest bonds set that figure, which says little of a loosely held atom. Over all the modes, most of which carry little heat, the phonons' widths are on average 2.4% of their frequencies. Four-phonon collisions make 6% of the scattering of those that carry the heat.", "Half of the heat is carried by phonons below 213 cm⁻¹, and nine tenths below 346, in a spectrum that reaches 679. Half is carried by free paths of over 11 nm, in modes that hold 2.9% of the heat capacity. Half is carried by phonons that are faster than 3.7 km/s, and half by those that live longer than 2.0 ps. These medians follow whichever modes still carry the heat, so more scattering can raise them. Those figures are of the mean over directions. In the worst one, half of the heat is carried by modes that hold 0.45% of the heat capacity, and the carriers' velocities have a median component that way of 1.9 km/s, and their lifetimes a median of 6.1 ps. In the best, those are 2.3%, 4.4 km/s and 1.8 ps.", "By frequency, in steps of 50 cm⁻¹ from zero, the shares of the heat are 16, 17, 8, 7, 16, 21, 5, 3 and 1%, with 4% above 450. By branch, counted from the lowest at each wavevector, the first 6 carry 7, 9, 10, 2, 2 and 2%, and the other 54 together 68%.", "These are the 8 modes with the largest shares of the heat on this mesh of 315 wavevectors, each with its number of equivalent wavevectors, its frequency, speed and lifetime, and their joint share: branch 3 at q = (0, 0, 1/5), ×2, 38 cm⁻¹, 5.1 km/s, 19 ps, 1.7%; branch 3 at q = (1/9, 0, 0), ×2, 46 cm⁻¹, 4.6 km/s, 18 ps, 1.4%; branch 3 at q = (0, 1/7, 0), ×2, 45 cm⁻¹, 4.7 km/s, 12 ps, 1.2%; branch 2 at q = (0, 0, 1/5), ×2, 20 cm⁻¹, 2.9 km/s, 38 ps, 1.0%; branch 2 at q = (0, 1/7, 0), ×2, 26 cm⁻¹, 3.0 km/s, 22 ps, 0.8%; branch 1 at q = (1/9, 0, 0), ×2, 18 cm⁻¹, 2.6 km/s, 23 ps, 0.6%; branch 2 at q = (1/9, 0, 0), ×2, 20 cm⁻¹, 2.6 km/s, 21 ps, 0.6%; branch 1 at q = (0, 0, 1/5), ×2, 17 cm⁻¹, 2.7 km/s, 23 ps, 0.5%. The modes nearest Γ also stand for the longer waves that the mesh misses, so their shares, and those of the lowest frequencies, depend on the mesh.", "It would be 6% higher without four-phonon scattering, the same with one isotope of each element, and the same by relaxation times. Tunnelling between modes gives 11% of it, or 0.62 W/(m K), which is left out of the shares of the heat above. Our own correction for the longest sound waves, which phono3py's mesh samples poorly, gives 6% of the conductivity. In grains of 100 nm, whose walls scatter every phonon, it is 4.97 W/(m K), or 88% as much. That includes 0.62 W/(m K) of tunnelling, which was calculated again with the walls' scattering added to the modes' widths. Of the heat in those grains, tunnelling aside, half is carried below 228 cm⁻¹ and nine tenths below 351, and the lowest three branches carry 21%. With tunnelling, the conductivity within such a grain is 11.4 W/(m K) along a, 1.76 along b and 1.78 along c. Tunnelling isn't calculated again for the mean values without four-phonon scattering and with one isotope of each element, but is held at 0.62 W/(m K).", "By the fitted force constants, the lowest optical mode at Γ is 68 cm⁻¹, moving the atoms mostly along a, with 55% of its kinetic energy on Sr (48% on Sr2), 21% on Co and 16% on O; and the lowest mode of the waves that double the cell, at q = (0, 0, 1/2), is 38 cm⁻¹, moving the atoms mostly along a, with 34% of its kinetic energy on Co (12% on Co1 and 12% on Co3), 32% on Sr (17% on Sr3 and 12% on Sr1) and 28% on O. Under 40 cm⁻¹ the fit can be off by tens of cm⁻¹, and can hide a weak instability. A mode can be low because its atoms are heavy, so these shares needn't show which atom is held most loosely.", "A separate calculation of its harmonic spectrum, by frozen waves, found no imaginary mode at its own wavevectors.", "The remaining notes are on the crystal's structure and ground state.", "The crystal's relaxation moved far from the starting structure.", "The crystal's structure is within 0.1 Å of space group Pm.", "The crystal's relaxation began in space group Pmm2 with 20 atoms in the primitive cell, and didn't keep that symmetry.", "Its opposed Co moments are equal, as in an antiferromagnet, and it counts as ferrimagnetic only because no symmetry relates their sites.", "The pattern of the opposed spins is in doubt, since the order that was lowest in rougher runs seems to lack a change of structure by which the ground state gained."]}, "run_times": {"this_property": ["Drawing of randomly displaced supercells: 6 s on 4 vCPUs (AMD EPYC).", "r²SCAN+U single point, 295 runs (spin-polarised): from 30 s (60 atoms, 12 k-points) to 12 min (100 atoms, 2×2×2 k-mesh) on 16 vCPUs, summing to 13 h.", "r²SCAN+U single point, with its SCF unconverged, 4 runs (80 atoms, spin-polarised): from 9.8 min to 18 min (both of those: 8 k-points) on 16 vCPUs, summing to 54 min.", "r²SCAN+U single point, 5 runs (spin-polarised): from 33 min (80 atoms, 2×2×2 k-mesh) to 64 min (100 atoms, 6 k-points) on 32 vCPUs (Intel Xeon), summing to 3.5 h.", "PBEsol+U single point, 4 runs (20 atoms, spin-polarised): from 21 s (24 k-points, light settings) to 54 s (50 k-points) on 4 vCPUs (AMD EPYC), summing to 2.5 min.", "PBEsol+U single point (20 atoms, 192 k-points, spin-polarised): 57 s on 16 vCPUs (AMD EPYC).", "PBEsol+U search for the lowest filling of the orbitals, 2 runs (20 atoms, 12 k-points, spin-polarised, light settings): 33 s to 1.8 min each on 4 vCPUs (AMD EPYC).", "PBEsol+U relaxation, 2 runs (20 atoms, spin-polarised): 54 s (150 k-points, 2 steps) and 1.9 min (72 k-points, 14 steps) on 16 vCPUs.", "PBEsol+U single point with band energies, 2 runs (20 atoms, 150 k-points, spin-polarised): 50 s (bands at 51 k-points) and 64 s (bands at 259 k-points) on 16 vCPUs (AMD EPYC).", "PBEsol+U DFPT permittivity and Born charges with their ground state (20 atoms, 96 k-points, 720-point k-mesh for the field's response in a reduced basis, spin-polarised): 15 min on 32 vCPUs (Intel Xeon).", "phono3py and FourPhonon, phonon Boltzmann transport with three-phonon scattering and randomly sampled four-phonon processes, after a fit of force constants to given forces (20 atoms, 315 three-phonon q-points): 71 min on 16 vCPUs (AMD EPYC).", "Together these used 372 vCPU-hours."]}}